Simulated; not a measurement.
{"formula": "CdSe", "space_group": "P6_3mc", "property": "core-level binding energy in X-ray photoemission", "of": {"line": "Se 3d5/2"}, "method": {"name": "HSE06 without the valence electrons' spin–orbit coupling, with a core electron taken out of one atom in a supercell of 48 atoms, and the valence electrons relaxed (ΔSCF)", "program": "dft", "known_error": "In our tests without moments, this calculation in HSE06 put 15 measured lines of elements past Ti too low by 0.4 to 2.8 eV, so only differences between one element's crystals should be set against measurements."}, "notes": ["The hole leaves the supercell charged. The DFT code adds 0.29 eV for its periodic images, with the electrons' permittivity of 6.3 to 6.4 that it gives in r²SCAN.", "Counted from the valence band's top, an energy tells as much of that top as of the atom's charge, and a spectrum that is counted from the Fermi level would lie higher.", "The energies are the calculation's own, with no measured line to set their scale. In the supercell, the DFT code's search for a lower state of the electrons was off. Satellites, vibrations and surfaces are left out."], "caution": "The crystal's structure or ground state is in some doubt; see the notes after the results.", "values": {"binding_energy_from_the_valence_band_top_eV": 52.26, "counted_from": "the valence band's top"}, "structure": {"cell": {"a": 4.317, "c": 7.042}, "sites": [["Cd", "2b", "1/3", "2/3", 0], ["Se", "2b", "1/3", "2/3", 0.3757]], "relaxed_in": "r²SCAN+rVV10", "starting_structure": "a measured one from the Crystallography Open Database"}, "ground_state": {"method": "r²SCAN+rVV10", "program": "dft", "energy_above_hull_meV_per_atom": 0, "magnetic_order": "none"}, "notes_on_the_results": {"notes": ["The same calculation in plain r²SCAN gives 53.54 eV. Part of that difference is the core's own, and alike in all of the element's crystals.", "The remaining notes are on the crystal's structure and ground state.", "At its size, the gap in r²SCAN+rVV10 is typically 20 to 40% too narrow, by our tests, and can be under half the real one."]}, "run_times": {"this_property": ["HSE06 single point (4 atoms, 144 k-points): 9 s on 16 vCPUs (AMD EPYC).", "r²SCAN DFPT permittivity and Born charges with their ground state (4 atoms, 320 k-points, 700-point k-mesh for the density and further k-points of its own for the field's response): 62 s on 4 vCPUs (AMD EPYC).", "pydefect, image-charge correction: 1 s on 4 vCPUs (AMD EPYC).", "HSE06 ΔSCF core-level binding energy from a ground state and a spin-polarised core-hole run (48 atoms, 9 k-points): 96 min on 32 vCPUs (Intel Xeon).", "r²SCAN+rVV10 single point (4 atoms, 108 k-points): 10 s on 4 vCPUs (AMD EPYC).", "r²SCAN single point (4 atoms, 108 k-points): 8 s on 4 vCPUs (AMD EPYC).", "r²SCAN ΔSCF core-level binding energy from a ground state and a spin-polarised core-hole run (48 atoms, 9 k-points): 4.4 min on 16 vCPUs (AMD EPYC).", "Together these used 53 vCPU-hours."]}}